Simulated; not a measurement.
{"formula": "K2MgSnBr6", "space_group": "P2_1/c", "property": "relaxed structure and formation energy", "method": {"name": "r²SCAN+rVV10", "program": "dft"}, "notes": ["A learned potential took the relaxation's first steps, and DFT finished it. No distortion of lower symmetry was looked for, except any that an order of spins or orbitals brings, so the crystal may be unstable against one.", "The values with spin–orbit coupling rest on a further run, with no atom moved. All the others leave it out.", "The hull is built from a list of measured and predicted phases of these elements, in the same method. Most of those were relaxed by a learned potential and then loosely by DFT, which in a few left the potential's cell as it was.", "A label such as Br1 counts that element's sites, in the structure's order.", "The formation energy is relative to bcc K, hcp Mg, grey Sn and solid Br₂.", "Our list of phases has no other structure of this formula, so none was compared.", "The gap of a halide in r²SCAN+rVV10 is typically 25 to 35% too narrow, by our tests."], "values": {"formation_energy_eV_per_atom": -1.548, "energy_above_hull_meV_per_atom": 27, "cohesive_energy_eV_per_atom": 3.15, "band_gap_eV": 3.12, "gap_is_direct": false, "least_direct_gap_eV": 3.31, "density_g_per_cm3": 3.74, "volume_Å3_per_atom": 31.07, "magnetic_order": "none", "formation_energy_with_spin_orbit_eV_per_atom": -1.542, "band_gap_with_spin_orbit_eV": 3.04, "least_direct_gap_with_spin_orbit_eV": 3.23, "dimensions_of_bonding": 3, "is_polar": false, "nearest_neighbours_Å": {"Mg–Br": 2.67, "Sn–Br": 2.95, "K–Br": 3.24}, "neighbours": {"K": "8 Br at 3.24 to 3.75 Å [1 more Br at 4.33 Å]", "Mg": "6 Br (2 at 2.67, 2 at 2.69 and 2 at 2.70 Å) [MgBr₆ octahedron]", "Sn": "6 Br (2 at 2.95, 2 at 2.96 and 2 at 2.97 Å) [SnBr₆ octahedron]", "Br1": "1 Mg at 2.70 Å, 1 Sn at 2.96 Å and 3 K (1 at 3.28, 1 at 3.46 and 1 at 3.68 Å)", "Br2": "1 Mg at 2.69 Å, 1 Sn at 2.97 Å and 3 K (1 at 3.25, 1 at 3.42 and 1 at 3.75 Å)", "Br3": "1 Mg at 2.67 Å, 1 Sn at 2.95 Å and 2 K at 3.24 Å"}, "lowest_mixture_of_other_formulas": [{"formula": "KMgBr3", "space_group": "Pnma", "share_of_atoms": 0.5, "formation_energy_eV_per_atom": -1.839, "structure_is_from": "Alexandria"}, {"formula": "KSn2Br5", "space_group": "I4/mcm", "share_of_atoms": 0.4, "formation_energy_eV_per_atom": -1.143, "structure_is_from": "the Materials Project"}, {"formula": "KBr", "space_group": "Fm-3m", "share_of_atoms": 0.1, "formation_energy_eV_per_atom": -1.979, "structure_is_from": "the Materials Project"}], "energy_above_that_mixture_meV_per_atom": 27}, "structure": {"cell": {"a": 7.353, "b": 7.877, "c": 13.01, "beta": 124.43}, "sites": [["K", "4e", 0.2147, 0.0881, 0.7475], ["Mg", "2a", 0, 0, 0], ["Sn", "2d", 0.5, 0, 0.5], ["Br", "4e", 0.1183, 0.2054, 0.4468], ["Br", "4e", 0.2507, 0.6788, 0.4483], ["Br", "4e", 0.3452, 0.0225, 0.2364]], "relaxed_in": "r²SCAN+rVV10", "before_relaxation": {"source": "a calculated one from the Alexandria database", "space_group": "P2_1/c", "cell": {"a": 7.605, "b": 7.957, "c": 13.306, "beta": 124.68}, "sites": [["K", "4e", 0.2226, 0.0758, 0.7479], ["Mg", "2a", 0, 0, 0], ["Sn", "2d", 0.5, 0, 0.5], ["Br", "4e", 0.1299, 0.2117, 0.4478], ["Br", "4e", 0.2413, 0.6866, 0.4498], ["Br", "4e", 0.338, 0.0234, 0.2363]]}}, "notes_on_the_results": {"notes": ["Through its 6 Br, Mg shares corners with 6 Sn. Through its 6 Br, Sn shares corners with 6 Mg. That count leaves out K.", "No moments survive from a start with parallel spins.", "The band gap is indirect, from Γ to the zone-boundary point k = (0.5, 0, −1). The least direct gap lies at the zone-boundary point k = (0.5, 0, −1). Here k is in the reciprocal axes of the conventional cell."], "on_the_method": {"known_error": "On compounds with a large volume per atom in our tests, it missed measured formation enthalpies by 0.06 eV per atom and volumes by 1.7% on average. Its competing phases and elements may have used any of our builds. Put on one zero, their energies agreed within 0.13 meV per atom in nine of ten, but about one magnetic run in fifty ended in another state."}}, "run_times": {"relaxation_and_ground_state": ["The learned potential PET-MAD, first guess at the structure, which DFT may not use (20 atoms): 13 s on 4 vCPUs (AMD EPYC).", "r²SCAN+rVV10 single point, 2 runs (20 atoms): 9 s (18 k-points, spin-polarised) and 18 s (72 k-points) on 16 vCPUs (Intel Xeon).", "r²SCAN+rVV10 single point (20 atoms, 12 k-points): 15 s on 4 vCPUs (Intel Xeon).", "r²SCAN+rVV10 relaxation (20 atoms, 18 k-points, 5 steps): 14 s on 16 vCPUs (Intel Xeon).", "r²SCAN+rVV10 single point with band energies, 3 runs (20 atoms, 18 k-points): from 7 s (bands at 10 k-points) to 19 s (bands at 54 k-points) on 16 vCPUs (Intel Xeon), summing to 40 s.", "r²SCAN+rVV10+SOC single point with band energies (20 atoms, 12 k-points, bands at 11 k-points): 31 s on 16 vCPUs (Intel Xeon).", "Together these used 32 vCPU-minutes."]}}